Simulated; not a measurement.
{"formula": "Ag2Au8Bi", "space_group": "C2/m", "property": "Bader charges", "method": {"name": "r²SCAN, with Bader's analysis of the density", "program": "our DFT code", "known_error": "In our tests on over 100 crystals, our DFT code's and VASP's mean charges of an element differed by 0.01 e in the median, and by about 0.3 e at most, in perchlorates, where our DFT code's match a calculation with all the electrons."}, "notes": ["Sites are numbered by element in the order of the structure's list, and are given only where an element's atoms differ by 0.05 e or more.", "A Bader charge is not an oxidation state: in a salt it's usually smaller, and in an alloy it also counts how the atoms share the space.", "Our own script averages the atoms' charges, and gives any maximum of the density on a bond between two like atoms of a non-metal or metalloid to those atoms.", "Electrons between the atoms, as in an electride, count as an atom's unless the density has a maximum there.", "The values leave out spin–orbit coupling."], "structure": {"cell": {"a": 14.136, "b": 5.69, "c": 5.329, "beta": 95.71}, "sites": [["Ag", "4i", 0.3485, 0, 0.2094], ["Au", "4g", 0, 0.2575, 0], ["Au", "4i", 0.1742, 0, 0.8587], ["Au", "8j", 0.1705, 0.2546, 0.3213], ["Bi", "2c", 0, 0, 0.5]], "relaxed_in": "r²SCAN", "starting_structure": "a calculated one from the Alexandria database"}, "values": {"mean_charges_e": {"Ag": 0.29, "Au": -0.16, "Bi": 0.72}, "charges_of_unlike_sites_e": {"Au1": -0.21, "Au2": -0.14, "Au3": -0.15}, "mean_basin_volumes_Å3": {"Ag": 17.1, "Au": 19.6, "Bi": 22.6}}, "ground_state": {"method": "r²SCAN", "program": "our DFT code", "energy_above_hull_meV_per_atom": 73, "magnetic_order": "none"}, "run_times": {"this_property": ["Our DFT code, r²SCAN single point with Bader charges (11 atoms, 448 k-points): 14 s on 16 vCPUs (AMD EPYC)."]}}